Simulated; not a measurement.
{"formula": "Na2Cu(SO4)2·6H2O", "space_group": "P2_1/c", "property": "orbital make-up of the electronic states", "method": {"name": "r²SCAN+U (U = 3 eV on Cu), with Löwdin's projections of the states", "program": "our DFT code", "known_error": "In our tests on eleven compounds of Cr to Ni, VASP's U, which acts on other orbitals than our DFT code's, gave the d states 1 to 9 points more of the valence edge, in one made the lowest empty state another band's, and moved the d states' centre up by up to 0.4 eV and the anion's p down by up to 0.6 in the five where those were compared, while another choice of orbitals often changes a share by 10 to 60% of itself."}, "notes": ["Our DFT code projects the states on free atoms' orbitals, made orthogonal by Löwdin's method, and our own script averages over energy, so counts and shares are approximate.", "A shell's centre is the mean energy of the middle 80% of its filled states, over all its element's atoms, and its marks are the means around their 10% and 90% points. Its count includes its share of the bonds, so a formally empty shell has one too.", "What a shell has below the lowest energy that is counted, as in the 2s bands of N, O and F, is left out, so its count can be short.", "Energies are from the valence-band top, and states are counted down to −12 eV. A shell may have gaps between its marks, so its centre is a mean and needn't be a level. Weight in a distant band can pull a mark far out, and the centre too.", "The U lowers the filled states of the shell that it acts on and raises the empty ones, so these figures depend on its size.", "The shares of the highest filled and the lowest empty state are means over any states that are degenerate with them. Those within 0.3 eV can differ, since a flatter band nearby can outweigh that state.", "The rest of the states lies in shells that aren't named, such as most elements' outer s, or in no orbital, as between the atoms. Most metals' empty p shells aren't projected on, so their neighbours' counts and shares take in part of that weight.", "The remaining notes are on the crystal's structure and ground state.", "In our tests on ten oxides and oxychlorides of divalent Cu, the gap in r²SCAN with a U missed measured ones by 0.4 eV on average, and was from 1.0 too narrow to 0.4 too wide.", "r²SCAN+U can choose the wrong magnetic order, or give one to a crystal that really has none."], "caution": "The crystal's structure or ground state is in some doubt; see the notes after the results.", "values": {"filled_shells": {"Cu 3d": {"electrons_per_atom": 9.2, "centre_eV": -2.92, "lower_mark_eV": -5.3, "upper_mark_eV": -0.9}, "H 1s": {"electrons_per_atom": 0.4, "centre_eV": -7.03, "lower_mark_eV": -8.4, "upper_mark_eV": -4.1}, "S 3p": {"electrons_per_atom": 1.2, "centre_eV": -5.87, "lower_mark_eV": -7.0, "upper_mark_eV": -4.0}, "O 2p": {"electrons_per_atom": 5.0, "centre_eV": -3.22, "lower_mark_eV": -7.2, "upper_mark_eV": -0.4}}, "shares_within_0.3_eV_of_the_valence_band_top_percent": {"O 2p": 86, "Cu 3d": 12, "the rest": 1}, "shares_within_0.3_eV_of_the_conduction_band_bottom_percent": {"Cu 3d": 74, "O 2p": 21, "the rest": 5}, "shares_of_the_highest_filled_state_percent": {"O 2p": 59, "Cu 3d": 38, "the rest": 2}, "shares_of_the_lowest_empty_state_percent": {"Cu 3d": 74, "O 2p": 20, "the rest": 5}, "other_spins_edge_below_the_valence_band_top_eV": 0.13, "other_spins_edge_above_the_conduction_band_bottom_eV": 2.64, "top_and_bottom_have_opposite_spins": false}, "structure": {"cell": {"a": 5.815, "b": 12.223, "c": 8.718, "beta": 105.47}, "sites": [["Na", "4e", 0.3501, 0.1402, 0.6627], ["Cu", "2a", 0, 0, 0], ["H", "4e", 0.0553, 0.2056, 0.8689], ["H", "4e", 0.07, 0.6287, 0.7686], ["H", "4e", 0.1002, 0.1078, 0.2686], ["H", "4e", 0.3211, 0.646, 0.5401], ["H", "4e", 0.3362, 0.0745, 0.224], ["H", "4e", 0.3351, 0.5648, 0.3976], ["S", "4e", 0.2636, 0.6401, 0.0856], ["O", "4e", 0.0021, 0.6525, 0.0653], ["O", "4e", 0.0734, 0.1351, 0.8213], ["O", "4e", 0.1694, 0.0971, 0.1786], ["O", "4e", 0.31, 0.6114, 0.9326], ["O", "4e", 0.303, 0.569, 0.5027], ["O", "4e", 0.3569, 0.552, 0.2043], ["O", "4e", 0.3872, 0.7433, 0.1475]], "relaxed_in": "r²SCAN+U (U = 3 eV on Cu)", "starting_structure": "a calculated one from the Materials Project"}, "ground_state": {"method": "r²SCAN+U", "program": "our DFT code", "energy_above_hull_meV_per_atom": 4, "magnetic_order": "ferromagnetic", "kind_of_order_is_decided_in_this_method": false}, "notes_on_the_results": {"notes": ["The remaining notes are on the crystal's structure and ground state.", "The crystal's relaxation moved far from the starting structure.", "The magnetic order is undecided, since the lowest states are too close to rank with confidence.", "The electrons with a U may settle in several states, and this is the lowest that a search found in this cell."]}, "run_times": {"this_property": ["Our DFT code, r²SCAN+U single point with density of states (62 atoms, 45 k-points, 350-point k-mesh for the density of states, spin-polarised): 22 min on 16 vCPUs (Intel Xeon)."]}}